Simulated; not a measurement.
{"property": "formation energy and charge levels of a defect in a 2D semiconductor or insulator", "host": "monolayer GeS (puckered)", "formula": "GeS", "defect": "the atoms of CH on a site of S", "symbol": "CH_S", "series": ["Groups on a site of S, in monolayer GeS, with what is put in changing", "Monolayers with CH on the site of an anion, with the host changing"], "method": "Plane-wave PAW DFT in our DFT code, on a free-standing monolayer that repeats only in its plane, with no symmetry and no vibrations. r²SCAN+rVV10 made 95 rough relaxations in a cell of 48 sites at one k-point, from different sites, remade bonds, random moves and net spins, and from the lowest neutral shapes among 120 relaxations in a learned potential. The search had no starts from the learned potential PET-MAD. In 3,051 other cases its starts gave a neutral form over 0.1 eV (4% of a typical gap) below the other first starts' in 1.0%, and such a form of another defect in 2.4%. That test covered only neutral states. r²SCAN+rVV10 relaxed the lowest few at each charge in the main cell of 100 sites at Γ, and HSE06, which has no dispersion here, relaxed the lowest few of those, and each charge's shape at the next. r²SCAN+rVV10 also tried HSE06's lowest. rev-vdW-DF2 relaxed only r²SCAN+rVV10's lowest, or failing that HSE06's. Each of these three functionals has its own lattice, which is held. Forces were brought under 0.025 eV/Å. The charges from −2 to +2 were tried. The screened hybrid is a single point on HSE06's structure. It is r²SCAN with a share of exact exchange that follows the sheet's calculated screening, from 12% at short range to 100% at long range. Spin–orbit coupling is only in the values that name it, which are single points with any moment along the normal. Each listed charge's lowest state in the main cell was tested by our DFT code's search for lower electronic states. A charged cell is corrected to a lone defect by our own form of the dielectric-slab correction (after Komsa and others, Phys. Rev. X 4, 031044), with r²SCAN+rVV10's static polarisabilities and the far atoms' potentials.", "lab_check_and_known_error": "This kind missed its lab check for levels, sites and ionisation energies, and passed it for the type of doping. The levels were measured by tunnelling in Mo and W dichalcogenides on substrates, while these sheets are free, and are themselves uncertain by 0.1 to 0.35 eV. With spin–orbit shifts added, HSE06's one-electron levels missed 21 measured depths by 0.30 eV on average (14% of the gap, against a mark of 10%), mostly by being shallower, and ordered 87% of clearly different pairs rightly. Its charge transition levels missed 12 by 0.29 eV (15%), the screened hybrid's by 0.27 (14%), and both ordered only 55% rightly. HSE06 had the measured type of doping in 24 of 26 cases, and the site, shape or spin in 10 of 14, some of them measured on thicker crystals, and two hosts' ionisation energies missed by 3% on average. Before doubtful measurements were set aside those were 25 of 29, 10 of 15 and, for three hosts, 6%. No formation energy was checked against a measurement. In r²SCAN+rVV10, and mostly in Mo and W dichalcogenides, a cell about twice as large moved formation energies and levels by 0.02 eV on average (under 1% of the mean energy or gap), though a shallow carrier's can move by 0.2. In that functional VASP repeated 49 formation energies to 0.02 eV on average (0.7% of their mean size), and 99 levels to under 0.01 eV (0.3% of the gap). In 59 cases from across this kind, a search with three times the starts found an HSE06 state that was over 0.1 eV lower (4% of a typical gap) at 10 of 195 charges, by up to 0.85 eV, though at none in a Mo or W dichalcogenide.", "definitions": "A defect counts as named while its guests stay near their sites and no other atom leaves its own by most of a bond. Other defects of the same atoms, such as swaps, weren't searched in full. Charge transition levels are thermodynamic, between the lowest shapes and spins found at each charge, and include the weakly screened energy of charging a sheet in vacuum. Of the band gaps, only the screened hybrid's and G₀W₀'s have that energy too, so a level just beyond another method's edge (a negative depth) can be inside a free sheet's gap. The screened hybrid's depths can be a few tenths of an eV too large, as its gap is mostly wider than G₀W₀'s and lacks spin–orbit coupling. A substrate or a dielectric would narrow the gap, and make donors and acceptors shallower. A carrier spreads over the cell if its mean weight on the outer half of the atoms is over 60% of that on all. A charge that is only such a carrier isn't counted, and a method that doesn't hold a charge has no value for its levels. A defect that is positive at mid-gap acts as a donor, and one that is negative as an acceptor, while a neutral one may still be a deep trap. There two charges are given where a level lies within 0.1 eV, and a neutral defect's spread carrier counts as given up. The screening length is 2π times the in-plane polarisability. One-electron levels are Kohn–Sham eigenvalues above that method's valence band, aligned by the far atoms with no charge correction. They're among the ten bands on either side of the last filled one, less those that spread over the cell. Without spin or spin–orbit coupling each holds two electrons. HSE06's solid reservoirs have r²SCAN+rVV10's cells, which are scaled to its own minimum unless they hold layers, chains or molecules. In a limit that is rich in one of the host's elements, the monolayer sets the other's, and no further compound is considered. A method in which the monolayer is unstable against its elements has no such limits. Heights count from the bent sheet, and nearest atoms are in Å from the defect's middle, with z along the normal. Moments are Hirshfeld's. A small v is a vacancy.", "notes": ["In HSE06 the level to the charge +2 lies well inside the valence band, and isn't listed.", "At the charge -2, r²SCAN+rVV10 didn't hold a further electron at the defect."], "host_values": {"lattice_constants_Å": {"HSE06": [3.543, 4.653], "r²SCAN+rVV10": [3.533, 4.606], "rev-vdW-DF2": [3.67, 4.376]}, "bonds_in_HSE06_Å": {"Ge–S": [2.4, 2.41]}, "band_gap_eV": {"HSE06": 2.46, "screened hybrid": 3.46, "r²SCAN+rVV10": 1.98, "rev-vdW-DF2": 1.65, "r²SCAN+rVV10 with spin–orbit coupling": 1.96, "G₀W₀ from r²SCAN, on HSE06's structure": 3.44}, "valence_band_from_the_vacuum_eV": {"HSE06": -5.59, "screened hybrid": -6.14, "r²SCAN+rVV10": -5.34, "rev-vdW-DF2": -5.16, "r²SCAN+rVV10 with spin–orbit coupling": -5.34}, "static_screening_length_in_r²SCAN+rVV10_Å": 34.8, "carriers_trapped_by_the_perfect_sheet": {"about": "In the same cells and methods, the sheet with no defect was searched for a pair of holes or of electrons that traps itself, from joined atoms and broken bonds, and in HSE06 for a single carrier, from a few distortions. A positive depth means that they are lower trapped than in the band, and a negative one that the state is metastable. No barrier to trapping was calculated, and none of this was checked against a measurement.", "states": [{"carriers": "an electron", "structure_in_HSE06": "No bond is made or broken. The sheet bends by 0.1 Å across the cell. The largest moment is 0.28 μB, on Ge.", "transition": "(0/-1)", "below_the_conduction_band_eV": {"HSE06": -0.33, "screened hybrid": 0.19}}, {"carriers": "two electrons", "structure_in_HSE06": "One S lies 0.87 Å outwards and 0.64 Å sideways from a site of S, with 2 Ge at 2.31 Å. From it, that site's other neighbours are 1 Ge at 3.06 Å. Of the host's atoms, these have drawn apart: Ge–S from 2.41 to 3.12 Å and Ge–S from 2.41 to 3.13 Å. The sheet bends by 0.4 Å across the cell.", "transition": "(0/-2)", "below_the_conduction_band_eV": {"HSE06": -0.29, "screened hybrid": 0.2, "r²SCAN+rVV10": -0.5}}, {"carriers": "a hole", "structure_in_HSE06": "No bond is made or broken. The sheet bends by 0.2 Å across the cell. The largest moment is 0.40 μB, on Ge.", "transition": "(+1/0)", "above_the_valence_band_eV": {"HSE06": -0.45, "screened hybrid": 0.01}}, {"carriers": "two holes", "structure_in_HSE06": "One S lies 0.40 Å outwards and 1.13 Å sideways from a site of S, with 3 Ge at 2.27, 2.50 and 2.58 Å. From it, that site's other neighbours are 1 Ge at 4.03 Å. The sheet bends by 0.5 Å across the cell.", "transition": "(+2/0)", "above_the_valence_band_eV": {"HSE06": -0.61, "screened hybrid": -0.24, "r²SCAN+rVV10": -0.97}}]}, "formation_energy_eV_per_formula_unit": {"HSE06": -0.44, "r²SCAN+rVV10": -0.32, "rev-vdW-DF2": -0.46}}, "formation_energy_when_neutral_eV": {"from graphite, H₂ gas and α-S": {"HSE06": 2.79, "r²SCAN+rVV10": 2.68, "rev-vdW-DF2": 2.78}, "on the two limits": "They are lower bounds, since a guest's own compounds with the host's elements may form first, which can raise them by several eV.", "Ge-rich, with C from graphite and H from H₂ gas": {"HSE06": 2.35, "r²SCAN+rVV10": 2.36, "rev-vdW-DF2": 2.32}, "S-rich, with C from graphite and H from H₂ gas": {"HSE06": 2.79, "r²SCAN+rVV10": 2.68, "rev-vdW-DF2": 2.78}}, "charge_with_the_Fermi_level_at_mid_gap": {"HSE06": "-1", "screened hybrid": "-1", "r²SCAN+rVV10": "-1", "rev-vdW-DF2": "0 or -1"}, "charges_stable_within_the_gap": {"HSE06": [1, 0, -1], "screened hybrid": [1, 0, -1]}, "charge_transition_levels": [{"transition": "(+1/0)", "from_the_vacuum_eV": {"HSE06": -5.38, "screened hybrid": -5.57, "r²SCAN+rVV10": -5.46, "rev-vdW-DF2": -5.21, "r²SCAN+rVV10 with spin–orbit coupling": -5.46}, "above_the_valence_band_eV": {"HSE06": 0.21, "screened hybrid": 0.58, "r²SCAN+rVV10": -0.13, "rev-vdW-DF2": -0.06, "r²SCAN+rVV10 with spin–orbit coupling": -0.13}, "below_the_conduction_band_eV": {"HSE06": 2.25, "screened hybrid": 2.88, "r²SCAN+rVV10": 2.11, "rev-vdW-DF2": 1.71, "r²SCAN+rVV10 with spin–orbit coupling": 2.08}}, {"transition": "(0/-1)", "from_the_vacuum_eV": {"HSE06": -4.51, "screened hybrid": -4.57, "r²SCAN+rVV10": -4.5, "rev-vdW-DF2": -4.41, "r²SCAN+rVV10 with spin–orbit coupling": -4.5}, "above_the_valence_band_eV": {"HSE06": 1.08, "screened hybrid": 1.57, "r²SCAN+rVV10": 0.84, "rev-vdW-DF2": 0.75, "r²SCAN+rVV10 with spin–orbit coupling": 0.84}, "below_the_conduction_band_eV": {"HSE06": 1.38, "screened hybrid": 1.89, "r²SCAN+rVV10": 1.14, "rev-vdW-DF2": 0.91, "r²SCAN+rVV10 with spin–orbit coupling": 1.12}}], "agreement_of_the_methods": "HSE06, r²SCAN+rVV10 and rev-vdW-DF2 agree on the sign of the formation energy from the elements, and span 0.11 eV, or 4% of the largest. HSE06, screened hybrid, r²SCAN+rVV10 and rev-vdW-DF2 agree on its charge at mid-gap, though a level lies close to there. From the vacuum, the 4 functionals' (+1/0) levels span 0.36 eV, or 15% of HSE06's gap. From the vacuum, the 4 functionals' (0/-1) levels span 0.16 eV, or 7% of HSE06's gap.", "states": [{"charge": 1, "method": "HSE06", "net_spin_μB": 0, "structure": "One C lies 0.27 Å inwards and 0.38 Å sideways from a site of S, with 1 H at 1.10 Å and 3 Ge at 1.86, 2.09 and 2.19 Å. One H lies 0.53 Å outwards and 0.33 Å sideways from a site of S, with 1 C at 1.10 Å. Around a taken site of S, Ge–Ge has closed from 3.91 to 3.06 Å. The sheet bends by 0.4 Å across the cell.", "Bader_charges_e": ["C -1.10", "H +0.06"], "one_electron_levels_in_the_gap_eV": {"HSE06": ["1.49: empty, 58% on Ge, 32% on S, 8% on C"], "r²SCAN+rVV10 with spin–orbit coupling": ["0.35 (×2): empty"]}, "charge_correction_eV": 0.65, "nearest_atoms": ["C -0.06 0.35 0.44", "H 0.06 -0.35 1.28", "Ge 1.57 1.19 0.19", "Ge -1.65 1.62 0.91", "Ge -0.16 -0.70 -1.48", "Ge 1.70 -3.05 1.21", "S -1.83 2.41 -1.36", "Ge -1.80 -3.07 1.32", "S 3.42 0.21 0.82", "S 1.75 2.47 -1.56", "S -3.50 0.04 0.77", "S 1.69 -2.31 -1.11", "S -1.79 -2.35 -0.98"], "next_states_found": [{"higher_by_eV": {"HSE06": 0.08}, "net_spin_μB": 0, "structure": "One C lies 0.25 Å inwards and 0.46 Å sideways from a site of S, with 1 H at 1.10 Å and 3 Ge at 1.97 (×2) and 2.15 Å. One H lies 0.56 Å outwards and 0.22 Å sideways from a site of S, with 1 C at 1.10 Å. Around a taken site of S, Ge–Ge has closed from 3.91 to 3.35 Å (×2). The sheet bends by 0.4 Å across the cell. Its moments are opposed (a broken-symmetry state), so this isn't a true gap between multiplets."}, {"higher_by_eV": {"HSE06": 0.15}, "net_spin_μB": 2, "structure": "One C lies 0.30 Å inwards and 0.34 Å sideways from a site of S, with 1 H at 1.10 Å and 3 Ge at 1.97 (×2) and 2.13 Å. One H lies 0.52 Å outwards and 0.34 Å sideways from a site of S, with 1 C at 1.10 Å. Around a taken site of S, Ge–Ge has closed from 3.91 to 3.36 Å and Ge–Ge has closed from 3.91 to 3.37 Å. The sheet bends by 0.3 Å across the cell."}]}, {"charge": 0, "method": "HSE06", "net_spin_μB": 1, "structure": "One C lies 0.25 Å inwards and 0.31 Å sideways from a site of S, with 1 H at 1.10 Å and 3 Ge at 1.95 and 2.07 (×2) Å. One H lies 0.56 Å outwards and 0.40 Å sideways from a site of S, with 1 C at 1.10 Å. Around a taken site of S, Ge–Ge has closed from 3.91 to 3.26 Å. The sheet bends by 0.2 Å across the cell.", "largest_moments_μB": ["Ge 0.44", "C 0.14", "S 0.10", "S 0.09", "Ge 0.07"], "Bader_charges_e": ["C -1.14", "H +0.03"], "one_electron_levels_in_the_gap_eV": {"HSE06": ["0.17: up, filled, 46% on Ge, 42% on S, 10% on C", "0.04: down, filled, 49% on S, 45% on Ge", "1.33: down, empty, 55% on Ge, 31% on S, 12% on C"], "r²SCAN+rVV10 with spin–orbit coupling": ["0.16: filled", "0.69: empty"]}, "nearest_atoms": ["C 0.02 0.35 0.61", "H -0.02 -0.35 1.45", "Ge -1.59 1.45 0.74", "Ge 0.05 -0.53 -1.26", "Ge 1.61 1.60 1.07", "Ge -1.75 -2.99 1.26", "Ge 1.76 -3.00 1.32", "S 1.79 2.42 -1.22", "S -1.77 2.42 -1.33", "S 1.73 -2.27 -0.95", "S 3.48 0.04 0.87", "S -3.48 0.11 0.86", "S -1.72 -2.25 -1.02"]}, {"charge": -1, "method": "HSE06", "net_spin_μB": 0, "structure": "One C lies 0.27 Å inwards and 0.22 Å sideways from a site of S, with 1 H at 1.10 Å and 3 Ge at 1.99 and 2.04 (×2) Å. One H lies 0.54 Å outwards and 0.50 Å sideways from a site of S, with 1 C at 1.10 Å. Around a taken site of S, Ge–Ge has closed from 3.91 to 3.42 Å and Ge–Ge has closed from 3.91 to 3.43 Å.", "Bader_charges_e": ["C -1.22", "H +0.00"], "one_electron_levels_in_the_gap_eV": {"HSE06": ["0.01: filled, 51% on Ge, 39% on S, 9% on C", "0.43: filled, 51% on Ge, 32% on S, 14% on C"], "r²SCAN+rVV10 with spin–orbit coupling": ["0.02 (×2): filled", "0.45 (×2): filled"]}, "charge_correction_eV": 0.68, "nearest_atoms": ["C 0.00 0.36 0.65", "H 0.00 -0.36 1.48", "Ge 0.00 -0.41 -1.19", "Ge -1.56 1.59 1.11", "Ge 1.57 1.58 1.12", "Ge -1.76 -2.89 1.25", "Ge 1.77 -2.89 1.25", "S 1.76 2.48 -1.15", "S -1.76 2.49 -1.16", "S -3.49 0.06 0.85", "S 3.50 0.06 0.86", "S -1.72 -2.22 -1.01", "S 1.73 -2.22 -1.01"]}], "lowest_neutral_shapes_of_the_search": [{"method": "r²SCAN+rVV10, roughly, in the small cell", "above_the_lowest_eV": 0.0, "net_spin_μB": 1, "structure": "One C lies 0.23 Å inwards and 0.33 Å sideways from a site of S, with 1 H at 1.10 Å and 3 Ge at 1.96 and 2.07 (×2) Å. One H lies 0.56 Å outwards and 0.41 Å sideways from a site of S, with 1 C at 1.10 Å. Around a taken site of S, Ge–Ge has closed from 3.90 to 3.28 Å."}, {"method": "r²SCAN+rVV10, roughly, in the small cell", "above_the_lowest_eV": 0.37, "net_spin_μB": 1, "structure": "One Ge lies 1.23 Å inwards and 0.75 Å sideways from a site of Ge, with 1 C at 1.95 Å, 2 S at 2.19 and 2.34 Å and 1 Ge at 2.69 Å. One S lies 0.84 Å outwards and 0.76 Å sideways from a site of S, with 2 Ge at 2.19 and 2.36 Å. From it, that site's other neighbours are 1 Ge at 3.82 Å. One C lies 0.30 Å sideways from a site of S, with 1 H at 1.10 Å and 3 Ge at 1.95 and 2.05 (×2) Å. One H lies 1.04 Å outwards and 0.16 Å sideways from a site of S, with 1 C at 1.10 Å. The sheet bends by 0.2 Å across the cell."}, {"method": "r²SCAN+rVV10, roughly, in the small cell", "above_the_lowest_eV": 0.85, "net_spin_μB": 1, "structure": "One C lies 0.40 Å inwards and 0.20 Å sideways from a site of S, with 3 Ge at 1.90, 1.94 and 2.01 Å. One H lies 0.77 Å beyond the sheet's outer plane of atoms, in line with a site of S on the sheet's far side along the normal, with 1 Ge at 1.52 Å. Around a taken site of S, Ge–Ge has closed from 3.90 to 3.19 Å."}, {"method": "r²SCAN+rVV10, roughly, in the small cell", "above_the_lowest_eV": 1.39, "net_spin_μB": 1, "structure": "One Ge lies 0.74 Å inwards and 1.07 Å sideways from a site of S, with 1 H at 1.57 Å, 1 C at 1.87 Å and 2 S at 2.28 Å. From it, that site's other neighbours are 2 Ge at 3.39 Å. One C lies 0.34 Å inwards and 0.78 Å sideways from a site of S, with 3 Ge at 1.87 and 1.99 (×2) Å. One H lies 0.33 Å beyond the sheet's outer plane of atoms, leaning from its nearest atom, with 1 Ge at 1.57 Å. A site of Ge is empty, and around it S–S is 3.41 Å, against 3.53 Å in the perfect sheet. Those two sites are 2.40 Å apart. The sheet bends by 0.3 Å across the cell."}], "run_times": ["r²SCAN+rVV10 single point in our DFT code (48 atoms): 17 s on 4 vCPUs (AMD EPYC).", "r²SCAN+rVV10 rough relaxations of the search, up to eight in turn, in our DFT code, 17 runs (49 atoms): 235 to 2,319 s each on 4 vCPUs (AMD EPYC 9755).", "relaxations with a learned potential, and not DFT (49 atoms): 6 s on one shared H100.", "r²SCAN+rVV10 single point in our DFT code, 6 runs (100 to 101 atoms): 40 to 172 s each on 16 vCPUs (AMD EPYC, AMD EPYC 9755, Intel Xeon).", "r²SCAN+rVV10 relaxation in our DFT code, 16 runs (101 atoms): 144 to 958 s each on 16 vCPUs (AMD EPYC 9755, Intel Xeon 6975P-C).", "HSE06 single point in our DFT code (100 atoms): 12 s on one H200.", "HSE06 relaxation in our DFT code, 15 runs (101 atoms): 15 to 39 s each on one H100.", "HSE06 search for a lower electronic state in our DFT code, 4 runs (101 atoms): 36 to 53 s each on one H100.", "r²SCAN+rVV10 search for a lower electronic state in our DFT code, 4 runs (101 atoms): 247 to 1,507 s each on 16 vCPUs (AMD EPYC 9755).", "screened hybrid single point in our DFT code (100 atoms): 31 s on one H200.", "screened hybrid single point with a search for a lower electronic state in our DFT code, 4 runs (101 atoms): 51 to 129 s each on one H100.", "rev-vdW-DF2 single point in our DFT code (100 atoms): 22 s on 16 vCPUs (AMD EPYC).", "rev-vdW-DF2 relaxation with a search for a lower electronic state in our DFT code, 4 runs (101 atoms): 175 to 584 s each on 16 vCPUs (AMD EPYC 9755).", "r²SCAN+rVV10 spin–orbit single point in our DFT code (100 atoms): 10 s on one H200.", "r²SCAN+rVV10 spin–orbit single point with a search for a lower electronic state in our DFT code, 4 runs (101 atoms): 12 to 34 s each on one H100."]}